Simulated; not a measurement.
{"formula": "Ba2YInSe5", "space_group": "Cmc2_1", "property": "relaxed structure and ground state", "method": {"name": "revPBE", "program": "dft", "in_general": "The crystal is relaxed with density functional theory in a plane-wave PAW code, using revPBE, a GGA functional, with spin. DFT starts from a learned potential's guess (PET-MAD or PET-OMat) where that lies near the starting structure, and from the starting structure too where the guess goes far. A few collinear magnetic orders are tried wherever a moment survives, and the relaxation keeps the starting symmetry unless such an order lowers it. All this is at 0 K, for perfectly ordered crystals, without zero-point energy, spin–orbit coupling, a Hubbard U or long-range dispersion forces."}, "structure": {"cell": {"a": 4.336, "b": 19.445, "c": 13.639}, "sites": [["Ba", "4a", 0, 0.1191, 0], ["Ba", "4a", 0, 0.1306, 0.3644], ["Y", "4a", 0, 0.2107, 0.6593], ["In", "4a", 0, 0.4429, 0.244], ["Se", "4a", 0, 0.0528, 0.6309], ["Se", "4a", 0, 0.2911, 0.0204], ["Se", "4a", 0, 0.311, 0.3072], ["Se", "4a", 0, 0.3533, 0.6784], ["Se", "4a", 0, 0.4973, 0.9114]], "relaxed_in": "revPBE", "starting_structure": "a measured one from the Crystallography Open Database", "before_relaxation": {"space_group": "Cmc2_1", "cell": {"a": 4.252, "b": 18.74, "c": 13.271}, "sites": [["Ba", "4a", 0, 0.1171, 0], ["Ba", "4a", 0, 0.1325, 0.3682], ["Y", "4a", 0, 0.211, 0.6635], ["In", "4a", 0, 0.4481, 0.2447], ["Se", "4a", 0, 0.0502, 0.6319], ["Se", "4a", 0, 0.291, 0.0235], ["Se", "4a", 0, 0.313, 0.3119], ["Se", "4a", 0, 0.357, 0.6816], ["Se", "4a", 0, 0.4951, 0.9156]]}}, "values": {"volume_Å3_per_atom": 31.95, "density_g_per_cm3": 5.04, "formation_energy_eV_per_atom": -1.609, "band_gap_eV": 1.28, "least_direct_gap_eV": 1.28, "magnetic_order": "none"}, "measured": ["Measured at 153 K: a = 4.252 Å, b = 18.740 Å and c = 13.271 Å (Yin et al., Inorganic Chemistry, 2012; COD 4329518). The relaxed volume is 8.8% larger. In the measured cell, the relaxed fractional coordinates put every atom within 0.11 Å of its measured place."], "notes_on_the_results": {"notes": ["Relaxed Ba₂YInSe₅: space group Cmc2_1, 18 atoms in the primitive cell, 31.95 Å³ per atom, 5.04 g/cm³", "Neighbours: Ba1 and Ba2 have 8 Se at 3.30 to 3.94 Å. Y has 6 Se at 2.79 to 3.10 Å [YSe₆ octahedron, uneven bonds, angles 84 to 98°]. In has 4 Se (1 at 2.56, 2 at 2.66 and 1 at 2.71 Å) [InSe₄, with angles of 98, 102, 109 and 120°]. Se1 has 2 In at 2.66 Å (109° apart), 1 Y at 3.10 Å and 2 Ba at 3.79 and 3.94 Å. Se2 has 2 Y at 2.88 Å (98° apart) and 3 Ba (1 at 3.35 and 2 at 3.40 Å). Se3 has 1 In at 2.71 Å, 2 Y at 2.99 Å and 3 Ba (1 at 3.59 and 2 at 3.67 Å). Se4 has 1 Y at 2.79 Å and 4 Ba (2 at 3.30 and 2 at 3.35 Å). Se5 has 1 In at 2.56 Å and 4 Ba (2 at 3.36 and 2 at 3.43 Å). The shortest Y–In distance is 3.87 Å.", "Formation energy: −1.609 eV per atom, from bcc Ba (space group Im-3m), hcp Y (space group P6_3/mmc), tetragonal In (space group I4/mmm) and trigonal Se (space group P3_121).", "Magnetism: no moments survive from a start with parallel spins.", "Band gap (revPBE): 1.28 eV, direct, at Γ."]}, "run_times": {"this_calculation": ["revPBE single point, 2 runs (18 atoms): 44 s (80 k-points) and 47 s (20 k-points, spin-polarised) on 4 vCPUs (AMD EPYC).", "revPBE relaxation (18 atoms, 20 k-points, 8 steps): 51 s on 4 vCPUs (AMD EPYC).", "revPBE single point with band energies (18 atoms, 20 k-points, bands at 54 k-points): 36 s on 16 vCPUs (AMD EPYC).", "revPBE single point with band energies (18 atoms, 20 k-points, bands at 5 k-points): 26 s on 4 vCPUs (AMD EPYC).", "Together these used 21 vCPU-minutes."]}}